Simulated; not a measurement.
{"formula": "MgPdPt14", "space_group": "P4/mmm", "property": "orbital make-up of the electronic states", "method": {"name": "r²SCAN, with Löwdin's projections of the states", "program": "our DFT code", "known_error": "In our tests on 61 crystals, our DFT code and VASP agreed within 0.05 eV on a centre and 1 point on a share nine times in ten, but another choice of orbitals often changes a share by 10 to 60% of itself, and typically moves a centre by 0.1 eV, or by 0.3 for an early metal's d and 0.7 for a metal's p."}, "notes": ["Our DFT code projects the states on free atoms' orbitals, made orthogonal by Löwdin's method, and our own script averages over energy, so counts and shares are approximate.", "A shell's centre is the mean energy of the middle 80% of its filled states, over all its element's atoms, and its marks are the means around their 10% and 90% points. Its count includes its share of the bonds, so a formally empty shell has one too.", "Energies are from the Fermi level, and states are counted down to −12 eV. A shell may have gaps between its marks, so its centre is a mean and needn't be a level. Weight in a distant band can pull a mark far out, and the centre too.", "Densities of states are of both spins, and are converged to about 5%, except beside narrow peaks and in dips. Those at the Fermi level are averaged over about 0.1 eV, so beside a steep edge they take in its tail.", "The rest of the states lies in shells that aren't named, such as most elements' outer s, or in no orbital, as between the atoms. Most metals' empty p shells aren't projected on, so their neighbours' counts and shares take in part of that weight.", "These states are calculated without spin–orbit coupling, which would split Pt 5d."], "values": {"filled_shells": {"Pd 4d": {"electrons_per_atom": 9.2, "centre_eV": -2.93, "lower_mark_eV": -5.6, "upper_mark_eV": -0.5}, "Pt 5d": {"electrons_per_atom": 9.0, "centre_eV": -3.34, "lower_mark_eV": -6.0, "upper_mark_eV": -0.7}}, "states_at_the_fermi_level_per_eV_per_atom": 1.47, "mean_states_per_eV_per_atom_in_ranges_from_the_fermi_level": {"−1.5 to 0 eV": 1.24, "−0.3 to 0 eV": 1.65, "0 to 0.3 eV": 1.1, "0 to 1.5 eV": 0.52}, "shares_at_the_fermi_level_percent": {"Pt 5d": 89, "Pd 4d": 7, "the rest": 4}, "states_at_the_fermi_level_per_eV_per_atom_of_its_element": {"Pd 4d": 1.58, "Pt 5d": 1.49}}, "structure": {"cell": {"a": 5.54, "c": 7.936}, "sites": [["Mg", "1a", 0, 0, 0], ["Pd", "1c", 0.5, 0.5, 0], ["Pt", "1b", 0, 0, 0.5], ["Pt", "1d", 0.5, 0.5, 0.5], ["Pt", "2e", 0, 0.5, 0.5], ["Pt", "2f", 0, 0.5, 0], ["Pt", "8r", 0.2492, 0.2492, 0.2471]], "relaxed_in": "r²SCAN", "starting_structure": "a calculated one from the Alexandria database"}, "ground_state": {"method": "r²SCAN", "program": "our DFT code", "energy_above_hull_meV_per_atom": 15, "magnetic_order": "none"}, "notes_on_the_results": {"notes": ["Within 1.5 eV of the Fermi level the density of states, per eV and atom and averaged over about 0.1 eV, is highest (1.69) at −0.20 eV. Within 1.5 eV of the Fermi level it is lowest (0.25) at the upper end of that range."]}, "run_times": {"this_property": ["Our DFT code, r²SCAN single point with density of states (16 atoms, 245 k-points, 1,296-point k-mesh for the density of states): 33 s on 16 vCPUs (Intel Xeon)."]}}